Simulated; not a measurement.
{"formula": "MgZrMn2Ge2", "space_group": "P4mm", "property": "plasma frequency and Fermi velocity", "method": {"name": "r²SCAN", "program": "The DFT code and BoltzTraP2 26.3.1", "known_error": "In our tests on 28 metals, its plasma frequencies missed the measured ones by 13% in the median and were mostly too high, most of all in the magnets Fe and FeSn, at 1.7 and 2.6 times the measured."}, "notes": ["BoltzTraP2 interpolated the bands from 670 irreducible k-points. The sums over the Fermi surface are at 300 K, without spin–orbit coupling. The plasma frequency is Drude's, unscreened. All electrons are taken to have one mean free path λ, which isn't calculated. Correlations that make electrons heavier are left out.", "These are the figures of the magnetic order that is given, and can change much with that order.", "The remaining notes are on the crystal's structure and ground state.", "r²SCAN can give a metal moments that are too large, or that the real one lacks, and can choose the wrong order.", "r²SCAN's large moments on Mn made several metals' volumes over 5% too large in our tests."], "caution": "Some of these results are doubtful; see the notes after them.", "values": {"plasma_frequency_eV": 0.96, "rms_fermi_velocity_1e5_m_per_s": 1.61, "resistivity_times_mean_free_path_1e-16_ohm_m2": 96.0, "lowest_plasma_frequency_eV": 0.96, "highest_plasma_frequency_eV": 0.97, "resistivity_times_mean_free_path_along_best_axis_1e-16_ohm_m2": 94.8, "resistivity_times_mean_free_path_along_worst_axis_1e-16_ohm_m2": 98.6}, "structure": {"cell": {"a": 3.905, "c": 6.804}, "sites": [["Mg", "1a", 0, 0, 0], ["Zr", "1b", 0.5, 0.5, 0.3183], ["Mn", "2c", 0.5, 0, 0.6623], ["Ge", "1a", 0, 0, 0.4058], ["Ge", "1b", 0.5, 0.5, 0.9104]], "relaxed_in": "r²SCAN", "starting_structure": "a calculated one from the Open Quantum Materials Database"}, "ground_state": {"method": "r²SCAN", "program": "dft", "energy_above_hull_meV_per_atom": 70, "magnetic_order": "antiferromagnetic"}, "notes_on_the_results": {"notes": ["The plasma frequency is 0.96 eV in the ab plane and 0.97 along c, with a root mean square of 0.96. On their own k-mesh, these sums have 0.23 states per eV and atom at the Fermi level.", "The resistivity times λ is 94.8 × 10⁻¹⁶ Ω m² in the ab plane and 98.6 along c, with a harmonic mean of 96.0.", "In this method it has few carriers, whose number rests on a slight overlap of the bands, so these figures are only rough."]}, "run_times": {"this_property": ["r²SCAN single point with band energies, 7 runs (12 atoms, 486 k-points, spin-polarised): from 22 s (bands at 56 k-points) to 99 s (bands at 670 k-points) on 16 vCPUs (AMD EPYC), summing to 6.8 min.", "BoltzTraP2, band interpolation and Boltzmann transport, 4 runs (12 atoms, 10 bands): from 3 s (56 irreducible k-points) to 6 s (670 irreducible k-points) on 4 vCPUs (AMD EPYC), summing to 16 s.", "Together these used 1.8 vCPU-hours."]}}